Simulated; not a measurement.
{"formula": "Tl2AgMgBr5", "space_group": "Cmc2_1", "property": "Bader charges", "method": {"name": "r²SCAN+rVV10, with Bader's analysis of the density", "program": "our DFT code", "known_error": "In our tests on over 100 crystals, our DFT code's and VASP's mean charges of an element differed by 0.01 e in the median, and by about 0.3 e at most, in perchlorates, where our DFT code's match a calculation with all the electrons."}, "notes": ["Sites are numbered by element in the order of the structure's list, and are given only where an element's atoms differ by 0.05 e or more.", "A Bader charge is not an oxidation state: in a salt it's usually smaller, and in an alloy it also counts how the atoms share the space.", "Our own script averages the atoms' charges, and gives any maximum of the density on a bond between two like atoms of a non-metal or metalloid to those atoms.", "The values leave out spin–orbit coupling.", "The remaining notes are on the crystal's structure and ground state.", "r²SCAN+rVV10 puts Cu's and Ag's filled d levels too high, so such a compound's gap is typically 1 to 2 eV too narrow, and can close.", "With spin–orbit coupling a gap in r²SCAN+rVV10 is usually too narrow, so it needn't be nearer the real one than the gap without."], "caution": "The crystal's structure or ground state is in some doubt; see the notes after the results.", "structure": {"cell": {"a": 4.077, "b": 18.397, "c": 13.984}, "sites": [["Tl", "4a", 0, 0.1091, 0], ["Tl", "4a", 0, 0.1389, 0.3761], ["Ag", "4a", 0, 0.4851, 0.2343], ["Mg", "4a", 0, 0.2045, 0.6709], ["Br", "4a", 0, 0.0613, 0.6297], ["Br", "4a", 0, 0.2842, 0.0412], ["Br", "4a", 0, 0.3113, 0.299], ["Br", "4a", 0, 0.3511, 0.685], ["Br", "4a", 0, 0.4911, 0.9155]], "relaxed_in": "r²SCAN+rVV10", "starting_structure": "a calculated one from the Alexandria database"}, "values": {"mean_charges_e": {"Tl": 0.69, "Ag": 0.47, "Mg": 1.72, "Br": -0.71}, "charges_of_unlike_sites_e": {"Br1": -0.63, "Br2": -0.8, "Br3": -0.82, "Br4": -0.74, "Br5": -0.57}, "mean_basin_volumes_Å3": {"Tl": 30.3, "Ag": 22.7, "Mg": 6.2, "Br": 34.5}}, "ground_state": {"method": "r²SCAN+rVV10", "program": "our DFT code", "energy_above_hull_meV_per_atom": 35, "magnetic_order": "none"}, "notes_on_the_results": {"notes": ["The remaining notes are on the crystal's structure and ground state.", "The crystal's relaxation moved far from the starting structure."]}, "run_times": {"this_property": ["Our DFT code, r²SCAN+rVV10 single point with Bader charges (18 atoms, 80 k-points): 32 s on 16 vCPUs (Intel Xeon)."]}}